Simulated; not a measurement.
{"formula": "ZrSiO4", "space_group": "I4_1/amd", "property": "relaxed structure and ground state", "method": {"name": "optB88-vdW", "program": "VASP 6.6.1", "in_general": "The crystal is relaxed with density functional theory in VASP, a plane-wave PAW code, using optB88-vdW, a nonlocal van der Waals functional, with spin. DFT starts from a learned potential's guess (PET-MAD or PET-OMat) where that lies near the starting structure, and from the starting structure too where the guess goes far. A few collinear magnetic orders are tried wherever a moment survives, and the relaxation keeps the starting symmetry unless such an order lowers it. All this is at 0 K, for perfectly ordered crystals, without zero-point energy, spin–orbit coupling or a Hubbard U. VASP gives the energies, forces and stresses, and our own optimiser moves the atoms and the cell, with the stress corrected for the finite cutoff."}, "values": {"volume_Å3_per_atom": 11.11, "density_g_per_cm3": 4.57, "formation_energy_eV_per_atom": -3.386, "band_gap_eV": 4.66, "least_direct_gap_eV": 4.89, "magnetic_order": "none"}, "structure": {"origin_choice": 2, "cell": {"a": 6.648, "c": 6.031}, "sites": [["Zr", "4a", 0, 0.75, 0.125], ["Si", "4b", 0, 0.25, 0.375], ["O", "16h", 0, 0.0657, 0.1952]], "relaxed_in": "optB88-vdW", "starting_structure": "a measured one from the Crystallography Open Database", "before_relaxation": {"space_group": "I4_1/amd", "origin_choice": 2, "cell": {"a": 6.614, "c": 5.985}, "sites": [["Zr", "4a", 0, 0.75, 0.125], ["Si", "4b", 0, 0.25, 0.375], ["O", "16h", 0, 0.0658, 0.1954]]}}, "measured": ["Measured at an unlisted temperature: a = 6.604 Å and c = 5.978 Å (Kolesov et al., European Journal of Mineralogy, 2001; COD 9005518). The relaxed volume is 2.2% larger. In the measured cell, the relaxed fractional coordinates put every atom within 0.01 Å of its measured place.", "The calculation began from the structure of COD 9002555 (Finch et al., American Mineralogist 86, 681, 2001)."], "notes_on_the_results": {"notes": ["Relaxed ZrSiO₄: space group I4_1/amd, 12 atoms in the primitive cell, 11.11 Å³ per atom, 4.57 g/cm³", "Neighbours: Zr has 8 O (4 at 2.14 and 4 at 2.29 Å). Si has 4 O at 1.64 Å [SiO₄ tetrahedron, angles 97 to 116°]. O has 1 Si at 1.64 Å and 2 Zr at 2.14 and 2.29 Å. The shortest Zr–Si distance is 3.02 Å, Zr–Zr 3.65 Å and Si–Si 3.65 Å.", "Formation energy: −3.386 eV per atom, from hcp Zr (space group P6_3/mmc), Si (space group Fd-3m) and O₂ molecules.", "Magnetism: no moments survive from a start with parallel spins.", "Band gap (optB88-vdW): 4.66 eV, indirect, from Γ to a point near k = (0.42, 0.39, 0.45). The least direct gap is 4.89 eV, at Γ. Here k is in the reciprocal axes of the conventional cell."]}, "run_times": {"this_calculation": ["VASP, optB88-vdW single point, 2 runs (12 atoms): 69 s (192 k-points) and 85 s (32 k-points, spin-polarised, light settings) on 16 vCPUs (Intel Xeon).", "The learned potential PET-OMat, finite-difference Hessian to precondition DFT's relaxation (12 atoms): 9 s on 4 vCPUs (AMD EPYC).", "VASP, optB88-vdW relaxation (12 atoms, 32 k-points, 3 steps): 1.7 min on 16 vCPUs (Intel Xeon).", "VASP, optB88-vdW single point with band energies (12 atoms, 4×4×4 k-mesh, bands at 117 k-points): 98 s on 16 vCPUs (AMD EPYC).", "Together these used 95 vCPU-minutes."]}}